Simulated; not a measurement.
{"formula": "Rb3U4O12", "space_group": "R-3m", "property": "electric field gradients and quadrupole couplings", "method": {"name": "r²SCAN+U (U = 1 eV on uranium)", "program": "dft", "known_error": "In our tests on 74 crystals, none a known magnet or with a U, 83 quadrupole couplings lay typically 10% from the measured ones, but small ones can be far off, and in four salts with nearly degenerate d orbitals Fe's Mössbauer splittings were mostly 1.6 to 3 times too large."}, "notes": ["The gradients are for atoms at rest. Vzz is the tensor's principal value of largest size. A coupling is the size of eQVzz/h, for the isotope's tabulated quadrupole moment Q (Stone, IAEA, INDC(NDS)-0833, 2021). A site's number counts its element's sites in the structure's order.", "Spin–orbit coupling is left out, which can move the gradients at and beside U. In our tests it moved some heavy elements' by next to nothing, and Bi's in Bi₂Se₃ by over half.", "The gradients are those of the magnetic state, whose order, uneven filling of the orbitals or slight distortion can give a site a gradient or an asymmetry that the structure's symmetry forbids. Where it makes a site's atoms differ, the largest is given. An NQR line leaves out the hyperfine field of that order, which would split it.", "The remaining notes are on the crystal's structure and ground state.", "The ground state's moments on uranium are the spins alone, without the orbital moments that spin–orbit coupling brings. The real moments on uranium, and their order, may be quite different, or they may vanish.", "In our tests on UO₂, CeO₂ and CeF₃, the gap in r²SCAN+U was about 1 to 3 eV too narrow (against the measured gaps in Chen and Kaltsoyannis, J. Phys. Chem. C 126, 11426, 2022; Lukens et al., Chemical Science, 2023; and Itoh et al., Journal of Luminescence, 2009).", "With spin–orbit coupling a gap in r²SCAN+U is usually too narrow, so it needn't be nearer the real one than the gap without.", "r²SCAN+U can choose the wrong magnetic order, or give one to a crystal that really has none.", "With a U, an order of the f orbitals can distort a crystal far more than it really does."], "caution": "The crystal's structure or ground state is in some doubt; see the notes after the results.", "structure": {"cell": {"a": 12.139, "c": 7.452}, "sites": [["Rb", "9d", 0.5, 0, 0.5], ["U", "3a", 0, 0, 0], ["U", "9e", 0.5, 0, 0], ["O", "18g", 0.2543, 0, 0.5], ["O", "18h", 0.0824, 0.9176, 0.1572]], "relaxed_in": "r²SCAN+U (U = 1 eV on uranium)", "starting_structure": "a calculated one from the Alexandria database"}, "values": {"sites": {"Rb": {"Vzz_1e21_V_per_m2": 0.62, "asymmetry": 0.21, "Vzz_axis": "at 90° to its shortest bond (to O)", "isotope": "87Rb", "quadrupole_coupling_size_MHz": 1.99, "highest_NQR_line_MHz": 1.0}, "U1": {"Vzz_1e21_V_per_m2": null}, "U2": {"Vzz_1e21_V_per_m2": null}, "O1": {"Vzz_1e21_V_per_m2": 2.26, "asymmetry": 0.19, "isotope": "17O", "quadrupole_coupling_size_MHz": 1.4, "highest_NQR_line_MHz": 0.417}, "O2": {"Vzz_1e21_V_per_m2": 2.93, "asymmetry": 0.11, "isotope": "17O", "quadrupole_coupling_size_MHz": 1.81, "highest_NQR_line_MHz": 0.543}}}, "ground_state": {"method": "r²SCAN+U", "program": "dft", "energy_above_hull_meV_per_atom": 24, "magnetic_order": "antiferromagnetic"}, "notes_on_the_results": {"notes": ["In 10²¹ V/m², Vzz comes out as +9.73 (asymmetry 0.00) at U1 and +12.0 (asymmetry 0.45) at U2. That isn't given as a value, since the f shell may be partly filled, and this calculation can't be relied on for which of its orbitals are filled.", "The remaining notes are on the crystal's structure and ground state.", "The crystal's relaxation began in space group Im-3m with 19 atoms in the primitive cell, and didn't keep that symmetry.", "The electrons with a U may settle in several states, and this is the lowest that a search found in this cell.", "The ground state's band edges weren't searched for again with spin–orbit coupling, so its gap with that may be too wide."]}, "run_times": {"this_property": ["r²SCAN+U single point with electric field gradients (38 atoms, 54 k-points, spin-polarised): 37 s on 16 vCPUs (AMD EPYC)."]}}